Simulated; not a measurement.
{"formula": "NaLi3CoTeO6", "space_group": "C2", "property": "effective masses", "method": {"name": "r²SCAN+U without spin–orbit coupling or phonons, as the bare bands' conductivity masses, averaged over each edge's carriers at 300 K", "program": "The DFT code and BoltzTraP2 26.3.1"}, "notes": ["A carrier's mass is the harmonic mean over directions.", "The distance to the next band is the least at one k-point, among the states within 0.1 eV of the edge.", "The moments are held in their order, which a real crystal may have lost at 300 K. Another order, even of nearly the same energy, can halve or double a heavy mass.", "These masses can depend strongly on the U, and with the same U two codes differed by a quarter in one of our tests. Real carriers in such a crystal may hop as small polarons, which are left out.", "The remaining notes are on the crystal's structure and ground state.", "In our tests on oxides, the gap in r²SCAN with a U missed measured ones by 0.5 eV on average, and was about as often too wide as too narrow.", "r²SCAN+U can choose the wrong magnetic order, or give one to a crystal that really has none."], "caution": "Some of these results are doubtful; see the notes after them.", "structure": {"cell": {"a": 5.242, "b": 9.128, "c": 5.305, "beta": 110.19}, "sites": [["Na", "2a", 0, 0, 0], ["Li", "2a", 0, 0.3334, 0], ["Li", "2a", 0, 0.6819, 0], ["Li", "2b", 0, 0.8481, 0.5], ["Co", "2b", 0, 0.5187, 0.5], ["Te", "2b", 0, 0.1854, 0.5], ["O", "4c", 0.2202, 0.3352, 0.7312], ["O", "4c", 0.2325, 0.188, 0.2844], ["O", "4c", 0.2382, 0.035, 0.7178]], "relaxed_in": "r²SCAN+U (U = 2.3 eV on Co)", "starting_structure": "a calculated one from the Open Quantum Materials Database"}, "values": {"electron_mass_mₑ": 0.71, "electron_masses_by_direction_mₑ": {"at 4° from the normal to the bc plane": 0.59, "along b": 0.68, "at 4° from c": 0.93}, "electron_density_of_states_mass_mₑ": 0.68, "effective_density_of_conduction_states_at_300_K_per_cm3": 1.4e+19, "distance_to_the_next_conduction_band_of_its_spin_eV": 0.84, "hole_mass_mₑ": 3.8, "hole_masses_by_direction_mₑ": {"along b": 2.2, "at 5° from a": 3.6, "at 5° from the normal to the ab plane": 15}, "hole_density_of_states_mass_mₑ": 3.8, "effective_density_of_valence_states_at_300_K_per_cm3": 1.9e+20, "distance_to_the_next_valence_band_of_its_spin_eV": 0.1}, "ground_state": {"method": "r²SCAN+U", "program": "dft", "energy_above_hull_meV_per_atom": 7, "magnetic_order": "antiferromagnetic", "kind_of_order_is_decided_in_this_method": false}, "notes_on_the_results": {"notes": ["The magnetic cell is twice as large as the crystal's primitive cell. That folds the bands, so the next band can be the same one, brought from another wavevector.", "The remaining notes are on the crystal's structure and ground state.", "The magnetic order is undecided, since the lowest states are too close to rank with confidence.", "The gap depends on the order: in r²SCAN+U and on the same k-points, another state, with a net moment of 3.0 μB per formula unit, has a gap that is 0.11 eV narrower."], "on_the_method": {"known_error": "We have no test on magnets or on bands as narrow as its holes', whose masses depend strongly on the functional and the U, and whose real carriers often hop as small polarons."}}, "run_times": {"this_property": ["r²SCAN+U single point with band energies, 5 runs (24 atoms, 144 k-points, spin-polarised): from 36 s (bands at 67 k-points) to 2.6 min (bands at 320 k-points) on 16 vCPUs (Intel Xeon), summing to 9.8 min.", "BoltzTraP2, band interpolation and Boltzmann transport (24 atoms, 10 bands, 490 irreducible k-points): 5 s on 4 vCPUs (AMD EPYC).", "Together these used 2.6 vCPU-hours."]}}